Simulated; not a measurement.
{"formula": "LuPtBi", "space_group": "F-43m", "property": "sound speeds, the Debye temperature, and rough estimates of the thermal conductivity", "method": {"name": "Christoffel's equation for sound, starting from the crystal as relaxed in RPBE", "program": "dft", "run_in": "RPBE", "by_quantity": ["Debye temperature, longitudinal speed of sound, transverse speed of sound: RPBE, from the elastic constants"], "in_general": "The elastic constants, from strained cells in the ground state's own method, give the speeds and the Debye temperature. Cahill's model gives the conductivity of a glass, and Slack's formula a rough one for the crystal, with no scattering calculated and the anharmonicity guessed from Poisson's ratio. In our test on 51 measured crystals, with r²SCAN's elastic constants, Slack's was typically off by a factor of 2.6, either way. The ground state's own program gives the stresses. Our own scripts fit the elastic constants to them, and apply the published formulas."}, "values": {"longitudinal_sound_speed_of_a_polycrystal_in_km/s": 3.3, "shear_sound_speed_of_a_polycrystal_in_km/s": 1.75, "Debye_mean_of_the_sound_speeds_in_km/s": 1.95, "highest_sound_speed_in_any_direction_in_km/s": 3.31, "lowest_sound_speed_in_any_direction_in_km/s": 1.71, "acoustic_impedance_of_a_polycrystal_in_MRayl": 41.4, "Debye_temperature_from_the_elastic_constants_in_K": 198, "least_lattice_thermal_conductivity_at_300_K_by_Cahill's_model_in_W/(m_K)": 0.42, "lattice_thermal_conductivity_at_300_K_by_Slack's_formula_in_W/(m_K)": null}, "structure": {"cell": {"a": 6.737}, "sites": [["Lu", "4a", 0, 0, 0], ["Pt", "4c", 0.25, 0.25, 0.25], ["Bi", "4b", 0.5, 0.5, 0.5]], "relaxed_in": "RPBE", "starting_structure": "a calculated one from the Materials Project"}, "notes_on_the_results": {"notes": ["Sound, from the elastic constants by the DFT code's RPBE: in a polycrystal 3.30 km/s lengthwise and 1.75 in shear, from a bulk modulus of 85.2 GPa, a shear modulus of 38.5 GPa and a density of 12.58 g/cm³. Its acoustic impedance is 41.4 MRayl.", "The three waves' speeds in km/s are 3.27, 1.77 and 1.77 along a. Over all directions they range from 1.71 to 3.31.", "Debye temperature: 198 K, from a mean speed of 1.95 km/s, which is over the single crystal's directions and weights the slowest waves most.", "Cahill's model gives 0.42 W/(m K) at 300 K for the conductivity that its lattice would have as a glass, which is roughly the least that it could have.", "In RPBE it is a metal, whose electrons carry and scatter heat, so Slack's estimate is left out."]}, "run_times": {"this_calculation": ["RPBE relaxation in a fixed cell for the elastic constants, 2 runs (3 atoms, 16×16×16 k-mesh, 4 steps): 43 s to 2.0 min each on 16 vCPUs."]}}